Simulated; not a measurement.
{"formula": "(NH4)2Co(H2P2O7)2·2H2O", "space_group": "P-1", "property": "effective masses", "method": {"name": "r²SCAN+U+rVV10 without spin–orbit coupling or phonons, as the bare bands' conductivity masses, averaged over each edge's carriers at 300 K", "program": "The DFT code and BoltzTraP2 26.3.1"}, "notes": ["A carrier's mass is the harmonic mean over directions.", "The distance to the next band is the least at one k-point, among the states within 0.1 eV of the edge.", "A density-of-states mass is that of one band with both spins which would hold as many carriers.", "The moments are held in their order, which a real crystal may have lost at 300 K. Another order, even of nearly the same energy, can halve or double a heavy mass.", "Values are capped at 50 mₑ. A heavier mass is only rough, and the interpolation's noise can make it far too light.", "These masses can depend strongly on the U, and with the same U two codes differed by a quarter in one of our tests. Real carriers in such a crystal may hop as small polarons, which are left out.", "Coordinates of k are in the reciprocal axes of the conventional cell.", "The remaining notes are on the crystal's structure and ground state.", "In our tests on oxides, the gap in r²SCAN with a U missed measured ones by 0.5 eV on average, and was about as often too wide as too narrow.", "r²SCAN+U+rVV10 can choose the wrong magnetic order, or give one to a crystal that really has none."], "caution": "Some of these results are doubtful; see the notes after them.", "structure": {"cell": {"a": 6.951, "b": 7.195, "c": 7.746, "alpha": 79.55, "beta": 68.82, "gamma": 87.37}, "sites": [["N", "2i", 0.4229, 0.7887, 0.1951], ["H", "2i", 0.1066, 0.2096, 0.6613], ["H", "2i", 0.1237, 0.3427, 0.7997], ["H", "2i", 0.2476, 0.4755, 0.0411], ["H", "2i", 0.3235, 0.8946, 0.1762], ["H", "2i", 0.3633, 0.6608, 0.1951], ["H", "2i", 0.4411, 0.7843, 0.322], ["H", "2i", 0.4045, 0.2193, 0.4386], ["H", "2i", 0.4357, 0.1851, 0.9118], ["Co", "1a", 0, 0, 0], ["P", "2i", 0.146, 0.2341, 0.2718], ["P", "2i", 0.27, 0.7138, 0.7347], ["O", "2i", 0.0503, 0.2333, 0.7908], ["O", "2i", 0.0962, 0.7316, 0.6401], ["O", "2i", 0.1864, 0.1111, 0.124], ["O", "2i", 0.2095, 0.1572, 0.4359], ["O", "2i", 0.2454, 0.5171, 0.8501], ["O", "2i", 0.2532, 0.432, 0.1745], ["O", "2i", 0.262, 0.8735, 0.8369], ["O", "2i", 0.4648, 0.7303, 0.5503]], "relaxed_in": "r²SCAN+U+rVV10 (U = 2.3 eV on Co)", "starting_structure": "a measured one from the Crystallography Open Database"}, "values": {"electron_mass_mₑ": "over 50", "electron_masses_by_direction_mₑ": {"along b": "over 50", "at 12° from c": "over 50", "at 3° from the normal to the bc plane": "over 50"}, "electron_density_of_states_mass_mₑ": 16, "effective_density_of_conduction_states_at_300_K_per_cm3": 1.5e+21, "conduction_bottom_at": "zone-boundary point k = (0.5, 0.5, 0.5)", "distance_to_the_next_conduction_band_of_its_spin_eV": 0.83, "distance_to_the_conduction_bottom_of_the_other_spin_eV": 0.82, "hole_mass_mₑ": "over 50", "hole_masses_by_direction_mₑ": {"at 3° from b": 22, "at 14° from c": "over 50", "at 3° from the normal to the bc plane": "over 50"}, "hole_density_of_states_mass_mₑ": 13, "effective_density_of_valence_states_at_300_K_per_cm3": 1.2e+21, "valence_top_at": "zone-boundary point k = (0, 0.5, 0.5)", "distance_to_the_next_valence_band_of_its_spin_eV": 0.01, "distance_to_the_valence_top_of_the_other_spin_eV": 0.45}, "ground_state": {"method": "r²SCAN+U+rVV10", "program": "dft", "energy_above_hull_meV_per_atom": 1, "magnetic_order": "ferromagnetic", "kind_of_order_is_decided_in_this_method": false}, "notes_on_the_results": {"notes": ["Electrons, whose edge lies at the zone-boundary point k = (0.5, 0.5, 0.5): 55 mₑ along b, 700 at 12° from c and 4000 at 3° from the normal to the bc plane, with a harmonic mean of 150. Their density-of-states mass, that of one band with both spins which would hold as many carriers as all their valleys do, is 15.5 mₑ. At the edge's own wavevector, the next band of its spin lies 1.07 eV higher. Among the states within 0.1 eV of the edge, that vertical distance falls to about 0.83 eV. The other spin's edge lies about 0.82 eV higher.", "The valence band comes within 0.02 eV of its top at the zone-boundary point k = (0.5, 0.5, 0.5) too.", "Holes, whose edge lies at the zone-boundary point k = (0, 0.5, 0.5): 22.1 mₑ at 3° from b, 110 at 14° from c and 730 at 3° from the normal to the bc plane, with a harmonic mean of 53. Their band comes within 0.02 eV of that edge at the zone-boundary point k = (0.5, 0.5, 0.5), where the gap counts as direct. Their density-of-states mass, that of one band with both spins which would hold as many carriers as all their valleys do, is 12.8 mₑ. At the edge's own wavevector, the next band of its spin lies 0.09 eV lower. Among the states within 0.1 eV of the edge, that vertical distance falls to about 0.01 eV. The other spin's edge lies about 0.45 eV lower.", "The remaining notes are on the crystal's structure and ground state.", "Its volume ends 7% smaller than in the measured structure from which it began. The calculation leaves out thermal and zero-point expansion.", "The magnetic order is undecided, since the lowest states are too close to rank with confidence."], "on_the_method": {"known_error": "We have no test on magnets or on crystals of molecules or on bands as narrow as its electrons' and holes', whose masses depend strongly on the functional and the U, and whose real carriers often hop as small polarons."}}, "run_times": {"this_property": ["r²SCAN+U+rVV10 single point with band energies, 4 runs (39 atoms, 120 k-points, spin-polarised): from 33 s (bands at 24 k-points) to 2.0 min (bands at 76 k-points) on 16 vCPUs (AMD EPYC), summing to 5.1 min.", "BoltzTraP2, band interpolation and Boltzmann transport (39 atoms, 4 bands, 76 irreducible k-points): 5 s on 4 vCPUs (AMD EPYC).", "Together these used 82 vCPU-minutes."]}}